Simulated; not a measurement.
{"film": "amorphous In–Ge oxide (In:Ge = 5:1)", "defect": "one added H", "series": "Added H atoms in amorphous In–Ge oxide (In:Ge = 5:1), from site to site", "method": "Plane-wave PAW DFT in our DFT code, at the one k-point (¼, ¼, ¼) and at the film's own fixed lattice. r²SCAN found the structures, with the middle of a smooth cutoff at 330 eV in the searches and then at 540 eV. HSE06, DD-PBE0 and HISS are single points at those structures, at 510 eV. DD-PBE0 has 1/ε∞ = 0.26 of exact exchange, by the film's calculated ε∞, and HISS is a double range-separated hybrid. An even number of electrons was relaxed without spin, and then tested for a lower magnetic state in r²SCAN, but in the hybrids only at saddles with a narrow gap. \"HSE06, relaxed\" is no single point, but has each structure converged again in HSE06. At each charge DFT relaxed starting structures about the site, and for a full shell that stayed there a learned potential proposed more. The lowest form at the site was taken, which needn't be the lowest in the cell. Where hops were searched, it then settled, step by step, into any lower minimum that it reaches with its electrons kept, either over less than 0.2 eV or, if that minimum is no hop away, by a way no higher than its lowest hop. Values are for the settled form unless they say otherwise. H was searched throughout one sphere, of radius 3.5 Å about an O, so its forms lie at different places. At +1 it's a hydroxyl. At −1 it was searched as H⁻ on metal, and separately as a hydroxyl beside two electrons that metals trap within 4.2 Å of the H, and a level takes the lower of those in each method unless it says otherwise. That second search mostly began by drawing two metals together as the O between them made way, or by making room for a lone pair on any Sn, Sb or Ge. It had no learned potential, hops or settling, so how fast its form arises is unknown, and charge 0 wasn't started from it. A hop moves an O or H by over 1.5 Å to another site, or changes what an H is bonded to. It keeps any trapped electrons at every minimum and saddle on its way, and in r²SCAN has a barrier back of at least 0.15 eV. Its barrier is r²SCAN's highest saddle over the start, with no zero-point energy or correction for images. Where it has several, those within 0.1 eV of that one were tested too, and some lower ones, as where its prefactor is large. Its rate adds the waiting time over any of them that lengthens the wait by a quarter or more in some method. An untested one may still be the slowest. A rate is along that one way, and counts no time in any minimum but the start. A hop's end may fall further. A single hop may be undone, so these aren't the activation energies of diffusion. Climbing-image nudged elastic bands (NEBs) ran towards the likeliest neighbouring minima. A saddle was sought at each hump, and any that converged was relaxed down both sides, until saddles, or NEBs with no hump, joined the two ends, or a few rounds had run. The lowest hops found are given, with each sort of end in turn. Rates are from harmonic transition-state theory with quantum modes and no thermal expansion, times Skodje and Truhlar's tunnelling factor for a parabolic barrier. A prefactor is one saddle's rate divided by exp(−barrier/kT), so it includes the zero-point energy, which the barrier leaves out. Every method's rate has r²SCAN's prefactor, in which any other mode within 15 cm⁻¹ of zero counts as 15. The modes are the whole cell's, at the lower cutoff. Structures and charges are r²SCAN's. A metal counts as bonded to O and to H within 2.65 and 2.45 Å for In and 2.35 and 2.1 Å for Ge. A bond to O is broken or made if it passes that by 0.15 Å on both sides. Coordinates are in Å from the O, the vacant site, the H or the middle of two H.", "film's_making": "The film is modelled by 6 cubic and periodic cells of 155 atoms, with no surface and no hydrogen of their own. They're fully oxidised (In at +3, Ge at +4), so no cation dopes them, and they have no carriers. A learned potential cooled each from a melt, at 30 K/ps from 1,900 to 700 K, at no pressure. Its cations began mixed at random, and cells so small can't show whether they would separate. 1 more of this film's cells was dropped for beginning to crystallise. r²SCAN relaxed the cells to zero pressure, though a cube keeps a shear stress, mostly of 1 to 2 GPa, and aged them: it put a vacancy (neutral, and +2) or a proton at each O, or a hydride beside each metal atom, relaxed, undid that and relaxed again, and kept forms that were over 0.04 eV lower with no O–O or metal–metal bond. A wider search can still find lower ones. A sputtered or ALD film isn't made so, and its structure may differ.", "known_errors": "A random sample of defects was repeated, across some tens of amorphous oxides of In or Sn with various other cations. At the same structures, 55 r²SCAN barriers differed in VASP by 0.04 eV (root mean square; 5% of their mean). Against the RPA at the same structures, 227 barriers differed by 14% of their mean in r²SCAN, 8% in HSE06, 7% in DD-PBE0 and 18% in HISS (root mean squares). On average r²SCAN's were 7% lower, and HISS's 7% higher. The following tests are of the same methods in amorphous In–Ga–Zn oxides, and not in this film. At 34 sites r²SCAN's search was repeated with twice the effort and another seed. Of their 50 lowest barriers, 37 stayed within 0.05 eV. The rest moved by a median of 24%, and three several-fold, mostly as the defect began in another form. At the full cutoff and with opposite finite differences, 12 hops' r²SCAN prefactors moved by 0.08 of a decade (root mean square; 20%), but the harmonic approximation itself wasn't tested. Converged again in cells eight times as large, in r²SCAN at the lower cutoff, 61 barriers moved by 0.10 eV (root mean square; 12% of their mean), and most where the defect rearranges the film widely. Nine more had saddles whose filled level lay over r²SCAN's conduction edge or within 0.3 eV of it, and at least four of those ionised. Even with their electrons kept at the defect, the nine fell by 25% on average (17% in HSE06 at those structures), and two by over 75%. ", "lab_check": "Nothing that this method gives for defects in this film has been checked against measurements. Against six measured amorphous oxides with Sn or Mg, HSE06's gaps were on average 31% too narrow, and HISS's and DD-PBE0's 12 and 15% off (root mean squares). What follows is of the same method in oxides of In, Ga and Zn alone. We found no measurement of single hops in a film, or of H⁻'s, so only H⁺'s long-range diffusion was tested. For H⁺ in crystalline In₂O₃, HSE06's diffusivity at 450 °C was 6 times the measured one, within our bar of 30 times, but its activation energy was 44% (0.21 eV) too high, which misses our bar of 25%. In amorphous InGaZnO₄, HSE06's diffusivity (a geometric mean of eight cells) was off from four measured ones by a factor of 12 (from the logarithms' root mean square), within the bar of 30, being about 12 times too low at 100 °C and 19 times too high at 400. Its activation energy was 54% (0.44 eV) over the slope through those four, which misses the bar of 25%, and the other methods' were 46 to 68% over. The search was widened after the first comparison, in which HSE06 had a factor of 14 and 61%. The four are from one study, by way of a later paper's figure, of films rich in H whose ratio we took to be 1:1:1, and don't lie on one line: deuterium's slope up to 200 °C is 0.89 eV, and H's from 300 °C is 1.29. In crystalline ZnO, where we set no bar as measured slopes disagree, HSE06's diffusivity at 300 °C was about 85 times two measured ones, which traps may lower. Models of films' anneals and transistors' drift that were built on like calculations have missed their tests against measurements.", "cell": {"atoms": "In50 Ge10 O95", "side_Å": 12.67, "film's_density_g/cm³": 6.45}, "site": "cell 4, site 140, an O that was chosen at random, apart from its cell's others", "charges": [{"charge": "+1", "start": {"hydrogen_is": "a hydroxyl", "hydrogen": [{"nearest_O_Å": 0.997, "next_O_Å": 1.8, "between_those_O_Å": 2.78, "nearest_O's_metals": "In at 2.15 Å (5 O), In at 2.26 Å (6 O), In at 2.49 Å (6 O)", "Bader_charge_e": 0.61}]}, "search": "15 relaxations at neighbouring places, 30 NEBs and 40 saddles", "hops": [{"hop": "the proton moves to another O", "saddles_on_the_way": 1, "H_moves_Å": [0.79], "film's_change": {"furthest_move": "In by 0.19 Å"}, "saddle": {"its_unstable_mode_moves_most": "H", "hydrogen": [{"nearest_O_Å": 1.214, "next_O_Å": 1.27, "between_those_O_Å": 2.48, "nearest_O's_metals": "In at 2.16 Å (5 O), In at 2.23 Å (5 O), In at 2.26 Å (5 O)", "Bader_charge_e": 0.61}], "atoms_within_3.5_Å_of_the_moving_H_xyz": "H 0.00 0.00 0.00; O 1.16 -0.36 0.01; O -1.25 0.23 0.14; O -0.85 -2.18 -0.99; In -1.66 -1.77 0.95; O -0.39 -0.83 2.50; In 1.66 -0.33 2.11; In -2.16 0.10 -1.78; In 1.28 -2.47 -0.71; In -1.23 1.32 2.26; O 0.58 2.19 1.80; O -0.49 0.49 -3.18; In 3.14 0.17 -0.95", "imaginary_wavenumber_cm⁻¹": 1024}, "end": {"hydrogen_is": "a hydroxyl", "hydrogen": [{"nearest_O_Å": 0.991, "next_O_Å": 1.88, "between_those_O_Å": 2.83, "nearest_O's_metals": "In at 2.19 Å (5 O), In at 2.26 Å (5 O), In at 2.30 Å (5 O)", "Bader_charge_e": 0.62}]}, "end_over_the_start_eV": {"r²SCAN": 0.08, "HSE06": 0.08, "DD-PBE0": 0.07, "HISS": 0.04, "HSE06, relaxed": 0.08}, "barrier_eV": {"r²SCAN": 0.25, "HSE06": 0.3, "DD-PBE0": 0.31, "HISS": 0.39, "HSE06, relaxed": 0.3}, "barrier's_range_across_methods": {"eV": 0.14, "percent_of_their_mean": 44}, "zero-point_change_eV": -0.14, "rates": {"100 °C": {"prefactor_THz": 580.0, "log10_of_the_rate_per_second": {"r²SCAN": 11.4, "HSE06": 10.7, "DD-PBE0": 10.6, "HISS": 9.6, "HSE06, relaxed": 10.7}, "range_in_decades": 1.8, "H's_rate_over_D's": 3.0}, "250 °C": {"prefactor_THz": 190.0, "log10_of_the_rate_per_second": {"r²SCAN": 11.9, "HSE06": 11.4, "DD-PBE0": 11.3, "HISS": 10.6, "HSE06, relaxed": 11.4}, "range_in_decades": 1.3, "H's_rate_over_D's": 2.3}, "400 °C": {"prefactor_THz": 110.0, "log10_of_the_rate_per_second": {"HSE06": 11.8, "DD-PBE0": 11.7, "HISS": 11.1, "HSE06, relaxed": 11.8}, "range_in_decades": 0.6, "H's_rate_over_D's": 2.0}}, "notes": ["No rate is given where the highest saddle counted, with its zero-point energy, is under 2kT, or where it would pass kT/h, as the theory then fails."]}, {"hop": "the proton moves to another O", "saddles_on_the_way": 2, "H_moves_Å": [3.64], "film's_change": {"furthest_move": "O by 0.64 Å", "move_over_0.5_Å": "1 O", "bonds_broken": "1 In–O", "bonds_made": "1 In–O"}, "saddle": {"its_unstable_mode_moves_most": "H", "hydrogen": [{"nearest_O_Å": 1.155, "next_O_Å": 1.32, "between_those_O_Å": 2.46, "nearest_O's_metals": "Ge at 1.78 Å (4 O), In at 2.35 Å (6 O)", "Bader_charge_e": 0.6}], "atoms_within_3.5_Å_of_the_moving_H_xyz": "H 0.00 0.00 0.00; O -1.04 -0.34 -0.38; O 1.27 0.11 0.35; Ge -1.17 -1.73 0.73; In 1.65 0.13 -1.68; O -0.51 -1.05 2.21; O 0.60 1.97 -1.42; In 1.91 -1.75 1.08; In -0.01 2.86 0.50; O 0.06 -2.92 0.24; O 0.27 1.83 2.29; In -2.58 1.22 -1.20; O -2.08 2.27 0.54; In -1.47 0.85 2.65; O 0.75 -1.32 -2.96", "imaginary_wavenumber_cm⁻¹": 705}, "end": {"hydrogen_is": "a hydroxyl", "hydrogen": [{"nearest_O_Å": 0.977, "next_O_Å": 2.15, "between_those_O_Å": 2.96, "nearest_O's_metals": "Ge at 1.81 Å (4 O), In at 2.46 Å (6 O)", "Bader_charge_e": 0.6}]}, "end_over_the_start_eV": {"r²SCAN": 0.73, "HSE06": 0.72, "DD-PBE0": 0.72, "HISS": 0.73, "HSE06, relaxed": 0.73}, "barrier_eV": {"r²SCAN": 0.89, "HSE06": 0.84, "DD-PBE0": 0.84, "HISS": 0.84, "HSE06, relaxed": 0.84}, "barrier's_range_across_methods": {"eV": 0.05, "percent_of_their_mean": 6}, "zero-point_change_eV": -0.08, "rates": {"100 °C": {"prefactor_THz": 54.0, "log10_of_the_rate_per_second": {"r²SCAN": 1.7, "HSE06": 2.4, "DD-PBE0": 2.4, "HISS": 2.4, "HSE06, relaxed": 2.4}, "range_in_decades": 0.7, "H's_rate_over_D's": 3.6}, "250 °C": {"prefactor_THz": 22.0, "log10_of_the_rate_per_second": {"r²SCAN": 4.8, "HSE06": 5.3, "DD-PBE0": 5.2, "HISS": 5.2, "HSE06, relaxed": 5.3}, "range_in_decades": 0.5, "H's_rate_over_D's": 2.5}, "400 °C": {"prefactor_THz": 14.0, "log10_of_the_rate_per_second": {"r²SCAN": 6.5, "HSE06": 6.9, "DD-PBE0": 6.8, "HISS": 6.8, "HSE06, relaxed": 6.9}, "range_in_decades": 0.4, "H's_rate_over_D's": 2.1}}}, {"hop": "the proton moves to another O", "saddles_on_the_way": 1, "H_moves_Å": [1.78], "film's_change": {"furthest_move": "O by 0.38 Å"}, "saddle": {"its_unstable_mode_moves_most": "H", "hydrogen": [{"nearest_O_Å": 1.169, "next_O_Å": 1.3, "between_those_O_Å": 2.38, "nearest_O's_metals": "In at 2.14 Å (5 O), In at 2.17 Å (5 O), In at 2.32 Å (6 O)", "Bader_charge_e": 0.6}], "atoms_within_3.5_Å_of_the_moving_H_xyz": "H 0.00 0.00 0.00; O 0.21 -1.14 -0.14; O -0.66 0.95 0.59; In -0.86 -0.68 1.86; In -1.80 1.25 -1.09; O 2.30 0.61 0.81; In 2.34 -1.44 0.16; O 0.34 1.52 -2.41; In -0.64 -2.10 -1.86; O -2.01 -0.39 -2.36; O -2.54 -1.89 0.81; O 0.39 0.38 3.26; O 2.55 -1.11 -1.98", "imaginary_wavenumber_cm⁻¹": 916}, "end": {"hydrogen_is": "a hydroxyl", "hydrogen": [{"nearest_O_Å": 0.977, "next_O_Å": 2.23, "between_those_O_Å": 2.78, "nearest_O's_metals": "In at 2.23 Å (6 O), In at 2.25 Å (5 O), In at 2.33 Å (6 O)", "Bader_charge_e": 0.59}]}, "end_over_the_start_eV": {"r²SCAN": 0.62, "HSE06": 0.63, "DD-PBE0": 0.63, "HISS": 0.65, "HSE06, relaxed": 0.61}, "barrier_eV": {"r²SCAN": 0.96, "HSE06": 0.9, "DD-PBE0": 0.9, "HISS": 0.91, "HSE06, relaxed": 0.89}, "barrier's_range_across_methods": {"eV": 0.08, "percent_of_their_mean": 9}, "zero-point_change_eV": -0.09, "rates": {"100 °C": {"prefactor_THz": 170.0, "log10_of_the_rate_per_second": {"r²SCAN": 1.2, "HSE06": 2.1, "DD-PBE0": 2.0, "HISS": 2.0, "HSE06, relaxed": 2.3}, "range_in_decades": 1.1, "H's_rate_over_D's": 4.3}, "250 °C": {"prefactor_THz": 62.0, "log10_of_the_rate_per_second": {"r²SCAN": 4.5, "HSE06": 5.1, "DD-PBE0": 5.1, "HISS": 5.0, "HSE06, relaxed": 5.3}, "range_in_decades": 0.8, "H's_rate_over_D's": 2.7}, "400 °C": {"prefactor_THz": 37.0, "log10_of_the_rate_per_second": {"r²SCAN": 6.4, "HSE06": 6.9, "DD-PBE0": 6.8, "HISS": 6.8, "HSE06, relaxed": 6.9}, "range_in_decades": 0.6, "H's_rate_over_D's": 2.2}}}]}, {"charge": "−1", "start": {"hydrogen_is": "H on metal", "hydrogen": [{"nearest_O_Å": 2.478, "its_metals": "In at 1.93 Å (5 O), In at 2.03 Å (4 O)", "Bader_charge_e": -0.45}]}, "search": "22 relaxations at neighbouring places, 20 NEBs and 23 saddles", "ionising": "It can give electrons to the conduction band, as it becomes a hydroxyl. In r²SCAN the lowest such way found has its top 0.96 eV over the start. That is only an upper bound, and has no rate, since the band lies well over its true edge at this k-point.", "hops": [{"hop": "H moves among the metals", "saddles_on_the_way": 4, "at_the_highest": "a rearrangement on the way", "H_moves_Å": [1.95], "film's_change": {"furthest_move": "O by 1.73 Å", "move_over_0.5_Å": "4 O and 1 Ge", "bonds_broken": "3 In–O and 1 Ge–O", "bonds_made": "2 In–O and 1 Ge–O"}, "saddle": {"its_unstable_mode_moves_most": "O", "hydrogen": [{"nearest_O_Å": 2.428, "its_metals": "In at 1.90 Å (4 O), In at 2.07 Å (5 O)", "Bader_charge_e": -0.43}], "moving_O's_metals": "In at 2.02 Å (5 O), In at 2.10 Å (5 O), In at 2.15 Å (6 O)", "atoms_within_3.5_Å_of_the_moving_O_xyz": "O 0.00 0.00 0.00; In -2.00 0.05 -0.28; In 1.10 -1.68 -0.61; In 1.54 1.09 1.04; O 2.60 -0.13 -0.30; O -1.93 -0.37 1.86; O 1.11 -0.48 2.55; Ge -0.55 -1.13 2.59; O -1.94 2.07 0.75; O 0.70 -1.46 -2.65; O -0.40 -3.26 -0.73; O -2.48 -1.22 -1.94; O 0.30 2.05 2.74", "imaginary_wavenumber_cm⁻¹": 30}, "end": {"hydrogen_is": "H on metal", "hydrogen": [{"nearest_O_Å": 2.658, "its_metals": "In at 1.88 Å (4 O), In at 1.98 Å (5 O)", "Bader_charge_e": -0.44}]}, "end_over_the_start_eV": {"r²SCAN": -0.17, "HSE06": -0.3, "DD-PBE0": -0.31, "HISS": -0.48, "HSE06, relaxed": -0.26}, "barrier_eV": {"r²SCAN": 0.41, "HSE06": 0.36, "DD-PBE0": 0.35, "HISS": 0.22}, "barrier's_range_across_methods": {"eV": 0.19, "percent_of_their_mean": 57}, "zero-point_change_eV": 0.03, "other_saddles_that_slow_it": [{"over_r²SCAN's_highest_eV": {"r²SCAN": -0.18, "HSE06": -0.24, "DD-PBE0": -0.24, "HISS": -0.23}, "imaginary_wavenumber_cm⁻¹": 188, "zero-point_change_eV": 0.03, "prefactor_THz": {"100 °C": 0.027, "250 °C": 0.03, "400 °C": 0.032}}], "rates": {"100 °C": {"prefactor_THz": 0.16, "log10_of_the_rate_per_second": {"r²SCAN": 5.7, "HSE06": 6.3, "DD-PBE0": 6.5, "HISS": 8.2}, "range_in_decades": 2.6, "H's_rate_over_D's": 1.0}, "250 °C": {"prefactor_THz": 0.19, "log10_of_the_rate_per_second": {"r²SCAN": 7.3, "HSE06": 7.8, "DD-PBE0": 7.9, "HISS": 9.1}, "range_in_decades": 1.9, "H's_rate_over_D's": 1.0}, "400 °C": {"prefactor_THz": 0.2, "log10_of_the_rate_per_second": {"r²SCAN": 8.1, "HSE06": 8.6, "DD-PBE0": 8.7, "HISS": 9.6}, "range_in_decades": 1.5, "H's_rate_over_D's": 1.1}}, "notes": ["At the saddle, a run in relaxed HSE06 failed.", "Its rates, and H's over D's (in r²SCAN), count the other saddle given too, while the barrier and the prefactor beside them are those of r²SCAN's highest alone. A height over it is from single points at both saddles, as the search left them, with spin tested only at a narrow gap."]}, {"hop": "H moves among the metals", "saddles_on_the_way": 1, "H_moves_Å": [2.77], "film's_change": {"furthest_move": "O by 1.63 Å", "move_over_0.5_Å": "5 O and 1 In", "bonds_broken": "3 In–O", "bonds_made": "3 In–O"}, "saddle": {"its_unstable_mode_moves_most": "H", "hydrogen": [{"nearest_O_Å": 2.512, "its_metals": "In at 1.78 Å (4 O)", "Bader_charge_e": -0.37}], "atoms_within_3.5_Å_of_the_moving_H_xyz": "H 0.00 0.00 0.00; In 1.00 1.38 -0.50; O -1.90 -0.29 -1.62; In -2.50 -0.54 0.38; O 2.49 -0.20 -0.94; O 1.51 -0.96 2.07; O -0.69 2.39 -1.24; In 1.04 -1.39 -2.27; O -0.64 -2.82 1.08; O -1.88 -0.57 2.39; O 1.82 2.45 1.09; O 1.73 -2.72 -0.73; In 3.28 -0.49 1.04", "imaginary_wavenumber_cm⁻¹": 164}, "end": {"hydrogen_is": "H on metal", "hydrogen": [{"nearest_O_Å": 2.358, "its_metals": "In at 1.86 Å (4 O), In at 1.91 Å (4 O)", "Bader_charge_e": -0.41}]}, "end_over_the_start_eV": {"r²SCAN": 0.59, "HSE06": 0.49, "DD-PBE0": 0.48, "HISS": 0.28, "HSE06, relaxed": 0.53}, "barrier_eV": {"r²SCAN": 0.91, "HSE06": 0.88, "DD-PBE0": 0.87, "HISS": 0.78, "HSE06, relaxed": 0.91}, "barrier's_range_across_methods": {"eV": 0.13, "percent_of_their_mean": 15}, "zero-point_change_eV": -0.01, "rates": {"100 °C": {"prefactor_THz": 2.6, "log10_of_the_rate_per_second": {"r²SCAN": 0.2, "HSE06": 0.6, "DD-PBE0": 0.6, "HISS": 1.8, "HSE06, relaxed": 0.1}, "range_in_decades": 1.8, "H's_rate_over_D's": 1.2}, "250 °C": {"prefactor_THz": 2.6, "log10_of_the_rate_per_second": {"r²SCAN": 3.7, "HSE06": 4.0, "DD-PBE0": 4.0, "HISS": 4.9, "HSE06, relaxed": 3.6}, "range_in_decades": 1.2, "H's_rate_over_D's": 1.2}, "400 °C": {"prefactor_THz": 2.7, "log10_of_the_rate_per_second": {"r²SCAN": 5.6, "HSE06": 5.9, "DD-PBE0": 5.9, "HISS": 6.6, "HSE06, relaxed": 5.6}, "range_in_decades": 1.0, "H's_rate_over_D's": 1.2}}}]}], "note_on_the_runs": "A run of rough relaxations has up to four, with the time of all and the steps of the longest.", "run_times": ["rough r²SCAN relaxations of a search, in our DFT code, 10 runs (156 atoms): 138 to 1,367 s each on 4 vCPUs (AMD EPYC, Intel Xeon).", "rough r²SCAN bands, with their saddles and descents, in our DFT code, 50 runs (156 atoms): 332 to 7,700 s each on 4 vCPUs (AMD EPYC, Intel Xeon).", "r²SCAN saddle search and single point, in our DFT code, 6 runs (156 atoms): 170 to 673 s each on 8 vCPUs (AMD EPYC, Intel Xeon).", "single points in HSE06, DD-PBE0, HISS, with the search for lower states, in our DFT code, 10 runs (156 atoms): 587 to 1,293 s each on 16 vCPUs (AMD EPYC, Intel Xeon).", "HSE06 saddle search and single point, in our DFT code, 4 runs (156 atoms): 926 to 1,350 s each on 16 vCPUs (AMD EPYC, Intel Xeon).", "r²SCAN relaxation and single point, in our DFT code, 5 runs (156 atoms): 150 to 249 s each on 8 vCPUs (AMD EPYC).", "HSE06 relaxation and single point, in our DFT code, 5 runs (156 atoms): 392 to 688 s each on 16 vCPUs (AMD EPYC, Intel Xeon).", "the whole cell's rough r²SCAN force constants, by finite differences, in our DFT code (156 atoms): 5,517 s on 16 vCPUs (Intel Xeon).", "the whole cell's rough r²SCAN force constants, by finite differences, in our DFT code, 9 runs (156 atoms): 152 to 205 s each on one H100.", "single points in r²SCAN, HSE06, DD-PBE0, HISS, with the search for lower states, in our DFT code, 5 runs (156 atoms): 38 to 52 s each on one H100."]}